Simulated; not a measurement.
{"formula": "Ra2CoF6", "space_group": "I4/mmm", "property": "magnetic ground state among collinear orders", "method": {"name": "r²SCAN+U (U = 2.3 eV on Co)", "program": "dft", "known_error": "On oxides and halides with a U in our tests, it told rightly whether a magnet has a net moment or is an antiferromagnet in 158 of 184, missed measured ordered moments by 0.3 μB on average, and gave an order to 10 of 11 that really have none."}, "notes": ["The moments are spins alone, and a site's is that within a sphere whose radius is about 0.4 of its atom's shortest bond.", "A label such as F3 counts that element's sites, in the structure's order.", "The values with spin–orbit coupling rest on a further run, with no atom moved and the spins started along c. All the others leave it out.", "Nearly all the compounds of Ra from which the hull is built are copies of like elements' compounds, so a missing competing phase is likelier than usual.", "In our tests on five chlorides and bromides, the gap in r²SCAN with a U was up to 1.5 eV too narrow. We have tested no fluoride, whose gap may be several eV too narrow."], "caution": "Some of these results are doubtful; see the notes after them.", "values": {"magnetic_order": "antiferromagnetic", "kind_of_order_is_decided_in_this_method": true, "net_moment_μB_per_formula_unit": 0.0, "site_moments_μB": {"Co": [2.59, -2.59], "F3": [0.03, -0.03]}, "with_spin_orbit": {"sizes_of_spin_moments_μB": {"Co": 2.59}}, "without_it_on_the_same_k_points": {"sizes_of_spin_moments_μB": {"Co": 2.59}}, "list_of_orders": [{"order": "the ground state's order (spins opposed in all of the Co–Co pairs at 4.19 Å and half at 8.75 Å)", "energy_meV_per_magnetic_atom": -32}, {"order": "spins opposed in half of the Co–Co pairs at 4.19 Å and half at 8.75 Å", "energy_meV_per_magnetic_atom": -16.4}, {"order": "parallel spins", "energy_meV_per_magnetic_atom": 0}, {"order": "spins opposed in none of the Co–Co pairs at 4.19 Å and all at 8.75 Å", "energy_meV_per_magnetic_atom": 0.1}]}, "structure": {"cell": {"a": 4.186, "c": 16.465}, "sites": [["Ra", "4e", 0, 0, 0.3516], ["Co", "2a", 0, 0, 0], ["F", "4c", 0, 0.5, 0], ["F", "4d", 0, 0.5, 0.25], ["F", "4e", 0, 0, 0.119]], "relaxed_in": "r²SCAN+U (U = 2.3 eV on Co)", "starting_structure": "a calculated one, made by putting other elements into a structure from the Materials Project or the Crystallography Open Database, with its cell estimated from like compounds, by learned potentials and a fit to DFT's volumes"}, "ground_state": {"method": "r²SCAN+U", "program": "dft", "energy_above_hull_meV_per_atom": 0}, "notes_on_the_results": {"notes": ["By their coarse meshes of k-points, the list's energies can be several meV off.", "Spins are opposed in all of the Co–Co pairs at 4.19 Å and in none at 5.92 Å. The spins form alternating (1 −1 0) layers, 3.0 Å apart. In the usual tetragonal axes of the undistorted crystal, they are (110) layers. The pairs that F bridges at over 140° are Co–F–Co at 4.19 Å (180°), all opposed.", "This is the lowest state found from five collinear starts. The list's distances and energies, per Co, are from rougher runs with fewer k-points, on the structure relaxed from parallel spins. With the two compared states relaxed and with the full k-points, this state lies 32 meV per Co below parallel spins. The list leaves out the state without moments, which lies at +2243.", "The electrons with a U may settle in several states, and this is the lowest that a search found in this cell. The orbitals with a U have less symmetry than the starting structure, and the atoms were free to follow. A run that starts from free atoms' orbitals, with high parallel spins, ends instead in a metal. Before DFT's relaxation, which may have begun from a structure that a learned potential had relaxed, that lies 97 meV per atom above the lowest state that a search of the orbitals finds."]}}